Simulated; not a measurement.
{"formula": "SnO", "space_group": "P4/nmm", "property": "point defect", "of": {"defect": "Cl on O's site"}, "method": {"name": "HSE06 supercell at one k-point, with the atoms relaxed from where r²SCAN+rVV10 left them after a search in PBEsol, and corrected for its size, with r²SCAN+rVV10's changes of energy in a larger supercell of 100 atoms", "program": "VASP 6.6.1, with our DFT code for the band gap and the permittivities, our DFT code for the step to the valence-band top and the gap's change on relaxing, and pydefect 0.10.1 for the correction", "known_error": "Twenty donors' levels were 0.13 eV from measured ones on average, but the eight deeper than 0.1 eV were 0.3 off and the worst 1.2; those tests had no larger supercell, no relaxation in the hybrid and no host whose gap r²SCAN closes. Any check of this hybrid's levels against measurement, here or in the notes, used r²SCAN's step from the supercell's highest filled level to the valence-band top. None was repeated with the hybrid's own step, which is used here. That step is calculated in our DFT code, and is taken to be the same in VASP."}, "notes": ["Charges from +1 to −1 were calculated, in a supercell of 48 atoms whose images lie 9.7 Å apart. There, at one mean-value k-point, away from Γ, VASP relaxed eleven defect structures with PBEsol, and then, with r²SCAN+rVV10, the best at each charge that the defect held. A relaxation stops, often at its first step in the second functional, once it is predicted to gain under 4 meV more in the first or 8 meV in the second, and that gain is counted. One that runs out of steps may have up to 50 meV left. The size correction (after Kumagai and Oba) uses a static permittivity of 12 to 22 by axis, from our DFT code's perturbation theory with r²SCAN. That functional gives this crystal next to no gap, so the permittivity is a rough one, from a coarse k-mesh that avoids the points of high symmetry.", "A shallow level's depth isn't the hybrid's own, since the model takes its mass and permittivity from the study in r²SCAN.", "The values leave out spin–orbit coupling."], "caution": "The crystal's structure or ground state is in some doubt; see the notes after the results.", "structure": {"origin_choice": 2, "cell": {"a": 3.794, "c": 4.767}, "sites": [["Sn", "2c", 0.25, 0.25, 0.2403], ["O", "2a", 0.75, 0.25, 0]], "relaxed_in": "r²SCAN+rVV10", "starting_structure": "a measured one from the Crystallography Open Database"}, "values": {"host_band_gap_eV": 0.34, "stable_charges": [1, 0], "further_charges_may_be_stable": true, "transition_levels": [{"charges": "+1/0", "above_valence_band_eV": 0.33, "below_conduction_band_eV": 0.01, "kind": "shallow donor"}]}, "ground_state": {"method": "r²SCAN+rVV10", "program": "our DFT code", "energy_above_hull_meV_per_atom": 39, "magnetic_order": "none"}, "notes_on_the_results": {"notes": ["VASP then relaxed the perfect cell and three of the defect's structures in HSE06, on the same lattice but without dispersion forces. The perfect cell's atoms moved by up to 0.01 Å, which gained 0.02 eV, and the defect's structures were given the same moves beforehand. The valence-band top is the perfect cell's highest level, moved by HSE06's own step from its k-point to the true top. The gap of 0.34 eV is HSE06's by our DFT code on r²SCAN's structure, plus the 0.07 eV by which relaxing widened it in the crystal's own cell. The step from the perfect cell's highest filled level to the valence-band top is 0.27 eV, by two HSE06 runs in our DFT code: the relaxed perfect supercell at its one k-point, and the crystal's own cell on a k-mesh, with its atoms given that part of the supercell's moves which keeps the crystal's symmetry. Having only one k-point shifts that level, usually downwards through the exact exchange, and counting the step from it cancels that error.", "With r²SCAN+rVV10, VASP also relaxed the states that are stable or nearly so in a larger supercell, of 100 atoms whose images lie 12.3 Å apart, and corrected them likewise. That changed their energies by −0.02 eV at +1. HSE06 wasn't run in that cell, and its energies at those charges are given the same changes.", "As the Fermi level rises through the gap, the defect's charge goes from +1 to 0. (+1/0) is shallow: no deeper state of its electron was found, and a hydrogen-like model with a calculated band mass of 0.28 free-electron masses binds it by roughly 0.011 eV. No negative state was found to be stable in the gap.", "At a charge of +1, it has 4 Sn at 2.54 to 2.71 Å and 4 O at 2.82 to 2.87 Å, where O had 4 Sn at 2.21 Å and 4 O at 2.68 Å, and lies 0.7 Å off the site.", "The defect's own relaxation in HSE06 gained 0.02 eV at +1, 0.01 eV at 0 and 0.03 eV at −1.", "At a charge of −1 each of the search's usual starting structures that settled in PBEsol left the extra electrons in its conduction band, which lies too low, or just below it, in an orbital that reaches far from the defect. In the perfect supercell, the best of nine other k-points puts the lowest empty level 0.36 eV higher than the usual one does. So four distorted starting structures were relaxed again at that k-point, whose total energies can't be set against the usual one's. The lowest structure that kept those electrons localised was relaxed in r²SCAN+rVV10 at the usual k-point, and kept them there too. Their orbital's largest share, 26%, is on one Sn. In that structure two Sn have closed up from 3.79 to 3.26 Å apart, and have 26% and 11% of the orbital.", "A DX centre isn't ruled out, since the search tried only a few distorted starting structures at a charge of −1. With so narrow a gap in r²SCAN the bands are far from parabolic, so the band mass is rough, and so is a shallow level's depth. Only the nearest neighbours are listed, so longer bonds may be left out.", "The remaining notes are on the crystal's structure and ground state.", "Only estimates put some other structures of this formula higher, so one may still be lower. They rest partly on a stored DFT result in our DFT code's r²SCAN+rVV10, and partly on structures that a learned potential relaxed, and DFT didn't.", "The ground state's bands, in r²SCAN+rVV10, touch or overlap only slightly, and that functional can close a real gap."]}, "run_times": {"this_property": ["Our DFT code, r²SCAN single point, 2 runs (4 atoms): 3 s (150 k-points) and 3 s (588 k-points) on 4 vCPUs (AMD EPYC).", "Our DFT code, r²SCAN single point with band energies, 3 runs (4 atoms): from 3 s (320 k-points, bands at 12 k-points) to 4 s (320 k-points, bands at 175 k-points) on 4 vCPUs (AMD EPYC), summing to 10 s.", "Our DFT code, r²SCAN single point with band energies (4 atoms, 320 k-points, bands at 899 k-points): 4 s on 16 vCPUs (AMD EPYC).", "Our DFT code, HSE06 single point with band energies (4 atoms, 216 k-points, bands at 1 k-point): 10 s on 16 vCPUs (AMD EPYC).", "Our DFT code, r²SCAN DFPT permittivity and Born charges with their ground state (4 atoms, 108 k-points): 29 s on 4 vCPUs (AMD EPYC).", "Our DFT code, r²SCAN DFPT Γ-point phonons with their ground state (4 atoms, 108 k-points): 23 s on 4 vCPUs (AMD EPYC).", "pydefect, finite-size charge corrections, 14 runs: 2 to 4 s each on 4 vCPUs, summing to 34 s.", "Our DFT code, HSE06 single point of the perfect supercell for the step to the valence-band top (48 atoms, 1 k-point): 22 s on 16 vCPUs (Intel Xeon).", "Our DFT code, HSE06 single point with band edges, on the relaxed atoms, for the step to the valence-band top (4 atoms, 294 k-points): 13 s on 16 vCPUs (Intel Xeon).", "Our DFT code, HSE06 single point with band edges for the step to the valence-band top (4 atoms, 294 k-points): 7 s on 16 vCPUs (Intel Xeon).", "Its runs, timed or not, include those on the perfect crystal, and the semilocal search for the defect's structures."]}}